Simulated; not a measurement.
{"formula": "HoNi4Au", "space_group": "F-43m", "property": "electric field gradients and quadrupole couplings", "method": {"name": "r²SCAN", "program": "our DFT code", "known_error": "In our tests on 74 crystals, none a known magnet or with a U, 83 quadrupole couplings lay typically 10% from the measured ones, but small ones can be far off, and in four salts with nearly degenerate d orbitals Fe's Mössbauer splittings were mostly 1.6 to 3 times too large."}, "notes": ["The gradients are for atoms at rest. Vzz is the tensor's principal value of largest size. A coupling is the size of eQVzz/h, for the isotope's tabulated quadrupole moment Q (Stone, IAEA, INDC(NDS)-0833, 2021).", "Spin–orbit coupling is left out, which can move the gradients at and beside Au. In our tests it moved some heavy elements' by next to nothing, and Bi's in Bi₂Se₃ by over half.", "The gradient at Ni is less sure than the known error says. In our repeats of gradients over 0.3 × 10²¹ V/m² that passed our other checks, our DFT code's and VASP's sizes differed by over a quarter at 17 of 48 sites of Ni and 12 of 44 of Ir, against 4% of all others.", "The gradients are those of the magnetic state, whose order, uneven filling of the orbitals or slight distortion can give a site a gradient or an asymmetry that the structure's symmetry forbids. Where it makes a site's atoms differ, the largest is given. An NQR line leaves out the hyperfine field of that order, which would split it.", "In our tests on five metals of lanthanides with 4f in the core, each relaxed in both codes, our DFT code's and VASP's gradients at atoms other than the lanthanide and Pt differed by up to a quarter, and small ones and their asymmetries by more.", "Any hyperfine field from the 4f moments of Ho is left out.", "The remaining notes are on the crystal's structure and ground state.", "Ho is calculated as trivalent, with its 4f electrons held in the core, so their moment and levels are left out. Its PAW file is pslibrary's, regenerated with an added f projector that was set by agreement with VASP.", "The ground state's values with spin–orbit coupling are our DFT code's without it, plus the changes that VASP finds in r²SCAN, since our DFT code can't add it with our PAW files that hold 4f electrons in the core."], "caution": "Some of these results are doubtful; see the notes after them.", "structure": {"cell": {"a": 6.894}, "sites": [["Ho", "4a", 0, 0, 0], ["Ni", "16e", 0.6241, 0.6241, 0.6241], ["Au", "4c", 0.25, 0.25, 0.25]], "relaxed_in": "r²SCAN", "starting_structure": "a calculated one from the Materials Project"}, "values": {"sites": {"Ho": {"Vzz_1e21_V_per_m2": 0.0}, "Ni": {"Vzz_1e21_V_per_m2": 0.26, "asymmetry": 0.0, "Vzz_axis": "along ⟨111⟩", "isotope": "61Ni", "quadrupole_coupling_size_MHz": 1.01, "highest_NQR_line_MHz": 0.503}, "Au": {"Vzz_1e21_V_per_m2": 0.0}}}, "ground_state": {"method": "r²SCAN", "program": "our DFT code", "energy_above_hull_meV_per_atom": 16, "magnetic_order_without_4f_moments": "ferromagnetic"}, "notes_on_the_results": {"notes": ["At Ni, a coarser mesh of k-points changes the gradient by 6%.", "Among the atoms of Ni, Vzz lies along 4 different directions.", "By Löwdin's projections, Ni's d orbitals hold 8.87 electrons, and dxy + dx²−y² − (dxz + dyz)/2 − dz² is +0.16, with z along the axis of Vzz. These counts move charge from anions to cations, so they compare only between sites with like neighbours, and to about 0.03 electron. A positive imbalance makes Vzz more positive, but uneven p orbitals, which aren't counted, often outweigh it.", "The remaining notes are on the crystal's structure and ground state.", "DFT often gives a metal weak moments, outside its 4f shells, that the real one lacks, so this one's may not be real."]}, "run_times": {"this_property": ["Our DFT code, r²SCAN single point with electric field gradients (6 atoms, 17×17×17 k-mesh, spin-polarised): 31 s on 16 vCPUs (AMD EPYC).", "Our DFT code, r²SCAN single point with electric field gradients (6 atoms, 13×13×13 k-mesh, spin-polarised): 51 s on 4 vCPUs (AMD EPYC).", "Our DFT code, r²SCAN single point (6 atoms, 10×10×10 k-mesh, spin-polarised): 39 s on 4 vCPUs (AMD EPYC).", "Together these used 14 vCPU-minutes."]}}